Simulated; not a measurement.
{"formula": "Ba4Zr3O10", "space_group": "I4/mmm", "property": "point defect", "of": {"defect": "Cl on O's site", "site": ["O", "4e", 0, 0, 0.2089]}, "method": {"name": "r²SCAN supercell at one k-point, searched from several starting structures in PBEsol, relaxed in VASP, given its energies by single points in our DFT code, corrected for its size, and set against HSE06's band edges", "program": "VASP 6.6.1 for the supercells' structures, with our DFT code for their energies, our DFT code for the band edges and the permittivity, and pydefect 0.10.1 for the correction", "known_error": "Twenty donors' levels were 0.15 eV from measured ones on average, but the seven deeper than 0.1 eV were 0.4 off and the worst 1.4; formation energies were 0.5 eV off for Schottky and Frenkel pairs, nearly all in halides, and a like calculation of neutral oxygen vacancies was 0.8 eV off. All those tests but the oxygen vacancies' had VASP's energies for the supercells, and not our DFT code's. The cells weren't relaxed again in our DFT code, which would usually change the energies only slightly."}, "notes": ["The remaining notes are on the crystal's structure and ground state.", "The gap in r²SCAN is typically 20 to 30% too narrow, by our tests."], "caution": "Some of these results are doubtful; see the notes after them.", "values": {"host_band_gap_eV": 4.69, "stable_charges": [1, 0], "further_charges_may_be_stable": true, "transition_levels": [{"charges": "+1/0", "above_valence_band_eV": 4.68, "below_conduction_band_eV": 0.0, "kind": "shallow donor"}], "formation_energy_with_fermi_level_at_valence_band_top_eV": {"+1": -2.69, "0": 1.99}, "formation_energy_with_fermi_level_in_mid_gap_eV": -0.35, "growth_for_these_energies": {"favours_the_defect": "most", "chemical_potentials_from_elements_at_0_K_eV": {"Cl": -4.52, "O": -5.72}, "in_equilibrium_with": ["elemental Ba", "solid BaZrO₃ from the Materials Project", "solid Ba₄OCl₆ from the Materials Project"]}}, "structure": {"cell": {"a": 4.204, "c": 30.258}, "sites": [["Ba", "4e", 0, 0, 0.2963], ["Ba", "4e", 0, 0, 0.4311], ["Zr", "2a", 0, 0, 0], ["Zr", "4e", 0, 0, 0.1399], ["O", "4c", 0, 0.5, 0], ["O", "4e", 0, 0, 0.0695], ["O", "4e", 0, 0, 0.2089], ["O", "8g", 0, 0.5, 0.139]], "relaxed_in": "r²SCAN", "starting_structure": "a calculated one from the Alexandria database"}, "ground_state": {"method": "r²SCAN", "program": "our DFT code", "energy_above_hull_meV_per_atom": 0, "magnetic_order": "none"}, "notes_on_the_results": {"notes": ["Charges from +1 to −1 were calculated, in a supercell of 85 atoms whose images lie 9.4 Å apart. There, at one mean-value k-point, away from Γ, VASP relaxed eleven defect structures with PBEsol, and then, with r²SCAN, the best at each charge that the defect held. A relaxation stops, often at its first step in the second functional, once it is predicted to gain under 4 meV more in the first or 8 meV in the second, and that gain is counted. One that runs out of steps may have up to 50 meV left. The size correction (after Kumagai and Oba) uses a static permittivity of 28 to 47 by axis. Of three sites it is on the one that is lowest at a charge of +1, by 1.04 and 1.50 eV in PBEsol. Its other charges were started only there, and on another site its levels may differ. Of the four sites that O has, only three were calculated.", "Aligned by the mean electrostatic potential, HSE06's valence-band top lies 0.72 eV below r²SCAN's, and its conduction-band bottom 0.28 eV above r²SCAN's, whose gap is 3.69 eV with the supercell's settings. Unless it is said below, a deep level stays put while those edges move, so its depth changes by that edge's shift.", "The formation energies and levels are from single points in our DFT code with r²SCAN, at the same k-point, on the structures that VASP relaxed: the perfect cell's and the defect's at a charge of +1. The elements' energies are our DFT code's too, as the chemical potentials are. The structures, the spins, the orbitals that decide which states count and the band masses are VASP's. So are r²SCAN's own gap and band edges above.", "The level (+1/0) is shallow: no deeper state of its electron was found by a search that began in PBEsol, and a hydrogen-like model with a calculated band mass of 0.55 free-electron masses binds it by under 0.01 eV.", "At a charge of +1, it has 1 Zr at 2.60 Å, 5 Ba at 2.78 to 3.13 Å and 4 O at 3.12 Å, where O had 1 Zr at 2.09 Å, 5 Ba at 2.64 to 2.98 Å and 4 O at 2.98 Å.", "At a charge of −1 the extra electrons spread widely from each of the search's usual starting structures that settled in PBEsol, whose conduction band lies too low. So three distorted starting structures were relaxed again at a k-point where that band lies 0.33 eV higher. None gave a settled structure with those electrons localised in the gap. A DX centre isn't ruled out.", "Cl₂ and O₂ are taken as no richer than at 1000 K and 1 bar, and all else is at 0 K. With the Fermi level less than 2.69 eV above the valence-band top its energy is below zero, so it would form until it had pushed the Fermi level back. The supercell's shape and volume were held, and the strain around this Cl reaches its images, so the formation energies may be too high or too low.", "Only the nearest neighbours are listed, so longer bonds may be left out. HSE06 often makes so wide a gap too narrow, by a few tenths of an eV or, in the widest, by over 2 eV, so levels may lie further from one edge or both than is given, and one just inside the true gap may be missed. The edges' error also passes into the formation energies of charged states, and of those with a shallow or localised carrier."]}, "run_times": {"this_property": ["Our DFT code, r²SCAN single point, 3 runs: from 16 s (17 atoms, 49 k-points) to 81 s (85 atoms, 1 k-point, charged cell) on 4 vCPUs (Intel Xeon), summing to 2.0 min.", "Our DFT code, HSE06 single point with band energies (17 atoms, 25 k-points, bands at 3 k-points): 31 s on 16 vCPUs (AMD EPYC).", "Our DFT code, r²SCAN single point with band energies (17 atoms, 81 k-points, bands at 4 k-points): 5 s on 16 vCPUs (AMD EPYC).", "Our DFT code, r²SCAN DFPT Γ-point phonons, permittivity and Born charges with their ground state (17 atoms, 49 k-points, further k-points of its own for the field's response): 30 s on 16 vCPUs (AMD EPYC).", "pydefect, finite-size charge corrections, 11 runs: 3 s each on 4 vCPUs (AMD EPYC), summing to 33 s.", "Its runs, timed or not, include those on the perfect crystal, and any on an element, but not those behind its hull of competing phases."]}}